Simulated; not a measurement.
{"series": "on β-Si₃N₄(0001) with 6.0 OH and 6.0 NH per nm²: HfL₄ binds at O–H and loses L as HL", "what_changes": "the ligand L", "about": "These values are gathered from the members' own records, and the series may have further members that aren't given here. A pair of members is compared in the methods that have both. The methods disagree on it if two put it in opposite orders, each by more than any stated margin, and it's otherwise too close to tell if one is within that margin. Signs are counted likewise. A percentage is null where the mean size is within the margin. Agreement between methods doesn't show that they're right.", "quantities": [{"quantity": "the adsorption energy, in eV", "methods_and_checks": ["Plane-wave PAW DFT on slabs in the DFT code, with no zero-point terms. A learned potential proposed the structures, r²SCAN+rVV10 converged them, and any other method is a single point on those. This sort of step missed our check against measurements. Against 4 measured apparent activation energies, of silanes with silica's OH and of water with Al–CH₃, with zero-point terms added, r²SCAN+rVV10 was off by 0.27 eV on average (31% of their mean size), and too low in 2. On the same structures the error was 0.26 eV (30%) in HSE06-D3(BJ), 0.28 eV (33%) in rev-vdW-DF2, 0.48 eV (56%) in RPBE. Of 5 differences over 0.3 eV between those cases, r²SCAN+rVV10 had the right sign in 3, and was off by 0.45 eV (55%) on average. One reference was measured in supercritical CO₂, and one is our slope through two measured rates. No barrier of a metal precursor, or on a nitride, was checked. As a rough test of energies, one molecule's ligand exchanges in r²SCAN+rVV10 released this share of a whole cycle's measured heat, which includes the film's condensation: 72% for Al₂O₃. RPBE has no dispersion term, so can put a state that dispersion binds, as it does a large adsorbed molecule, far too high. The methods' agreement is therefore also counted without it."], "members": [{"member": "Cl", "note": "Its own record lists a doubt. ", "r²SCAN+rVV10": -1.03, "HSE06-D3(BJ)": -1.15, "rev-vdW-DF2": -0.81, "RPBE": 0.29, "ωB97M-V": -1.12}, {"member": "NMe₂", "r²SCAN+rVV10": -1.04, "HSE06-D3(BJ)": -1.03, "rev-vdW-DF2": -0.86, "RPBE": 0.7, "ωB97M-V": -1.05}], "agreement": {"margin": 0.03, "all methods but RPBE": {"on_each_member's_sign": {"agree": 2, "disagree": 0}, "on_each_pair's_order": {"agree": 0, "disagree": 1}}, "all methods": {"on_each_member's_sign": {"agree": 0, "disagree": 2}, "on_each_pair's_order": {"agree": 0, "disagree": 1}}, "HSE06-D3(BJ) against r²SCAN+rVV10": {"on_each_member's_sign": {"agree": 2, "disagree": 0}, "on_each_pair's_order": {"agree": 0, "disagree": 0, "too_close_to_tell": 1}, "mean_difference": -0.055, "mean_absolute_difference_as_percent_of_the_mean_size": 6.3, "mean_absolute_difference_in_changes_between_members_as_percent_of_their_mean_size": null}, "rev-vdW-DF2 against r²SCAN+rVV10": {"on_each_member's_sign": {"agree": 2, "disagree": 0}, "on_each_pair's_order": {"agree": 0, "disagree": 0, "too_close_to_tell": 1}, "mean_difference": 0.2, "mean_absolute_difference_as_percent_of_the_mean_size": 19.3, "mean_absolute_difference_in_changes_between_members_as_percent_of_their_mean_size": null}, "ωB97M-V against r²SCAN+rVV10": {"on_each_member's_sign": {"agree": 2, "disagree": 0}, "on_each_pair's_order": {"agree": 0, "disagree": 0, "too_close_to_tell": 1}, "mean_difference": -0.05, "mean_absolute_difference_as_percent_of_the_mean_size": 4.8, "mean_absolute_difference_in_changes_between_members_as_percent_of_their_mean_size": null}, "RPBE against r²SCAN+rVV10": {"on_each_member's_sign": {"agree": 0, "disagree": 2}, "on_each_pair's_order": {"agree": 0, "disagree": 0, "too_close_to_tell": 1}, "mean_difference": 1.53, "mean_absolute_difference_as_percent_of_the_mean_size": 147.8, "mean_absolute_difference_in_changes_between_members_as_percent_of_their_mean_size": null}}}, {"quantity": "the reaction energy, in eV", "methods_and_checks": ["Plane-wave PAW DFT on slabs in the DFT code, with no zero-point terms. A learned potential proposed the structures, r²SCAN+rVV10 converged them, and any other method is a single point on those. This sort of step missed our check against measurements. Against 4 measured apparent activation energies, of silanes with silica's OH and of water with Al–CH₃, with zero-point terms added, r²SCAN+rVV10 was off by 0.27 eV on average (31% of their mean size), and too low in 2. On the same structures the error was 0.26 eV (30%) in HSE06-D3(BJ), 0.28 eV (33%) in rev-vdW-DF2, 0.48 eV (56%) in RPBE. Of 5 differences over 0.3 eV between those cases, r²SCAN+rVV10 had the right sign in 3, and was off by 0.45 eV (55%) on average. One reference was measured in supercritical CO₂, and one is our slope through two measured rates. No barrier of a metal precursor, or on a nitride, was checked. As a rough test of energies, one molecule's ligand exchanges in r²SCAN+rVV10 released this share of a whole cycle's measured heat, which includes the film's condensation: 72% for Al₂O₃. RPBE has no dispersion term, so can put a state that dispersion binds, as it does a large adsorbed molecule, far too high. The methods' agreement is therefore also counted without it."], "members": [{"member": "Cl", "note": "Its own record lists a doubt. ", "r²SCAN+rVV10": -0.07, "HSE06-D3(BJ)": -0.26, "rev-vdW-DF2": -0.03, "RPBE": 0.43, "ωB97M-V": -0.2}, {"member": "NMe₂", "r²SCAN+rVV10": -1.56, "HSE06-D3(BJ)": -1.71, "rev-vdW-DF2": -1.42, "RPBE": -0.54, "ωB97M-V": -1.64}], "agreement": {"margin": 0.03, "all methods but RPBE": {"on_each_member's_sign": {"agree": 1, "disagree": 0, "too_close_to_tell": 1}, "on_each_pair's_order": {"agree": 1, "disagree": 0}}, "all methods": {"on_each_member's_sign": {"agree": 1, "disagree": 1}, "on_each_pair's_order": {"agree": 1, "disagree": 0}}, "HSE06-D3(BJ) against r²SCAN+rVV10": {"on_each_member's_sign": {"agree": 2, "disagree": 0}, "on_each_pair's_order": {"agree": 1, "disagree": 0}, "mean_difference": -0.17, "mean_absolute_difference_as_percent_of_the_mean_size": 20.9, "mean_absolute_difference_in_changes_between_members_as_percent_of_their_mean_size": 2.7}, "rev-vdW-DF2 against r²SCAN+rVV10": {"on_each_member's_sign": {"agree": 1, "disagree": 0, "too_close_to_tell": 1}, "on_each_pair's_order": {"agree": 1, "disagree": 0}, "mean_difference": 0.09, "mean_absolute_difference_as_percent_of_the_mean_size": 11.0, "mean_absolute_difference_in_changes_between_members_as_percent_of_their_mean_size": 6.7}, "ωB97M-V against r²SCAN+rVV10": {"on_each_member's_sign": {"agree": 2, "disagree": 0}, "on_each_pair's_order": {"agree": 1, "disagree": 0}, "mean_difference": -0.105, "mean_absolute_difference_as_percent_of_the_mean_size": 12.9, "mean_absolute_difference_in_changes_between_members_as_percent_of_their_mean_size": 3.4}, "RPBE against r²SCAN+rVV10": {"on_each_member's_sign": {"agree": 1, "disagree": 1}, "on_each_pair's_order": {"agree": 1, "disagree": 0}, "mean_difference": 0.76, "mean_absolute_difference_as_percent_of_the_mean_size": 93.3, "mean_absolute_difference_in_changes_between_members_as_percent_of_their_mean_size": 34.9}}}]}